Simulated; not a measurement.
{"formula": "C12H8O4", "space_group": "P-1", "property": "spin–orbit splittings at the band edges", "method": {"name": "r²SCAN with spin–orbit coupling", "program": "dft", "known_error": "In our tests on 11 semiconductors with no atom heavier than tellurium, r²SCAN's split-off energies were typically 5% under the measured ones (in Carrier and Wei, arXiv:cond-mat/0403409), while its gaps are usually too narrow, and its spin splittings have had only one test against measurement (Sakano et al., arXiv:1205.3005)."}, "notes": ["The bands, and so the gap, were made self-consistent with spin–orbit coupling, with no atom moved.", "The crystal has an inversion, which with time reversal keeps every level twofold, so no band's spins are split.", "Coordinates of k are in the reciprocal axes of the conventional cell.", "The remaining notes are on the crystal's structure and ground state.", "In a crystal of molecules, the gap in r²SCAN+rVV10 was typically 35 to 45% narrower than by G₀W₀ in our tests."], "caution": "The crystal's structure or ground state is in some doubt; see the notes after the results.", "structure": {"cell": {"a": 3.636, "b": 6.235, "c": 9.678, "alpha": 87.64, "beta": 96.12, "gamma": 93.79}, "sites": [["C", "2i", -0.0643, 0.1024, 0.0137], ["C", "2i", -0.0654, 0.1624, 0.1531], ["C", "2i", 0.189, 0.7625, 0.0993], ["C", "2i", 0.0549, 1.0271, 0.261], ["C", "2i", 0.1845, 0.8256, 0.2339], ["C", "2i", 0.3216, 0.6806, 0.3496], ["H", "2i", -0.1671, 0.3164, 0.1737], ["H", "2i", 0.0537, 1.0729, 0.3675], ["H", "2i", 0.2915, 0.6079, 0.0806], ["H", "2i", 0.3752, 0.6366, 0.5481], ["O", "2i", 0.2672, 0.7414, 0.4737], ["O", "2i", 0.4767, 0.5156, 0.33]], "relaxed_in": "r²SCAN+rVV10", "starting_structure": "a measured one from the Crystallography Open Database"}, "values": {"r²SCAN_gap_without_the_coupling_eV": 2.29, "r²SCAN_gap_with_the_coupling_eV": 2.29, "valence_top_at": "zone-boundary point k = (0, 0, 0.5)", "conduction_bottom_at": "zone-boundary point k = (−0.5, 0.5, 0.5)", "valence_spin_splitting_meV": 0, "valence_spin_splitting_coefficient_α_eV_Å": 0, "conduction_spin_splitting_meV": 0, "conduction_spin_splitting_coefficient_α_eV_Å": 0}, "ground_state": {"method": "r²SCAN+rVV10", "program": "dft", "energy_above_hull_meV_per_atom": 167, "magnetic_order": "none"}, "notes_on_the_results": {"notes": ["Without the coupling, neither edge is a threefold level that lies clear of the other bands, so no split-off energy is given.", "The remaining notes are on the crystal's structure and ground state.", "The crystal's relaxation moved far from the starting structure.", "Its volume ends 7% smaller and its cell's b ends 17% shorter than in the measured structure from which it began. The calculation leaves out thermal and zero-point expansion."]}, "run_times": {"this_property": ["r²SCAN single point (24 atoms, 48 k-points): 9 s on 4 vCPUs (AMD EPYC).", "r²SCAN single point (24 atoms, 180 k-points): 10 s on 16 vCPUs (AMD EPYC).", "r²SCAN single point with band energies, 2 runs (24 atoms, 48 k-points): 7 s (bands at 66 k-points) and 8 s (bands at 185 k-points) on 16 vCPUs (AMD EPYC).", "r²SCAN+SOC single point with band energies (24 atoms, 48 k-points, with a search for the band edges over many further k-points): 11 s on 16 vCPUs (AMD EPYC).", "Together these used 10 vCPU-minutes."]}}